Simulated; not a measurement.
{"formula": "Ti3Rh2Pt", "space_group": "Cmmm", "property": "Bader charges", "method": {"name": "r²SCAN, with Bader's analysis of the density", "program": "our DFT code", "known_error": "In our tests on over 100 crystals, our DFT code's and VASP's mean charges of an element differed by 0.01 e in the median, and by about 0.3 e at most, in perchlorates, where our DFT code's match a calculation with all the electrons."}, "notes": ["A Bader charge is not an oxidation state: in a salt it's usually smaller, and in an alloy it also counts how the atoms share the space.", "Our own script averages the atoms' charges, and gives any maximum of the density on a bond between two like atoms of a non-metal or metalloid to those atoms.", "Electrons between the atoms, as in an electride, count as an atom's unless the density has a maximum there.", "The values leave out spin–orbit coupling."], "caution": "The crystal's structure or ground state is in some doubt; see the notes after the results.", "structure": {"cell": {"a": 4.081, "b": 12.215, "c": 3.601}, "sites": [["Ti", "2a", 0, 0, 0], ["Ti", "4i", 0, 0.3312, 0], ["Rh", "4j", 0, 0.166, 0.5], ["Pt", "2c", 0.5, 0, 0.5]], "relaxed_in": "r²SCAN", "starting_structure": "a calculated one from the Alexandria database"}, "values": {"mean_charges_e": {"Ti": 1.41, "Rh": -1.27, "Pt": -1.7}, "mean_basin_volumes_Å3": {"Ti": 9.7, "Rh": 19.4, "Pt": 21.8}}, "ground_state": {"method": "r²SCAN", "program": "our DFT code", "energy_above_hull_meV_per_atom": 28, "magnetic_order": "antiferromagnetic"}, "notes_on_the_results": {"notes": ["The remaining notes are on the crystal's structure and ground state.", "DFT often gives a metal weak moments that the real one lacks, so this one's may not be real."]}, "run_times": {"this_property": ["Our DFT code, r²SCAN single point with Bader charges (12 atoms, 480 k-points, spin-polarised): 33 s on 16 vCPUs (AMD EPYC)."]}}